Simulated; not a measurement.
{"formula": "CaLaCrMoO6", "space_group": "Pc", "property": "magnetic ordering temperature, exchange couplings and magnons", "method": {"name": "r²SCAN linear response, with a classical Monte Carlo", "program": "The DFT code and UppASD 6.0.2", "known_error": "On insulators it came within a fifth of the measured ordering temperature for 10 of 16 in our first test, but within a quarter for only 3 of 11 in a second, where it gave 0.5 to 5 times the measured one."}, "notes": ["The spins are turned slightly, with all the electrons free to relax, and the energy is mapped on E = −Σ J e·e over pairs of unit vectors, so a positive J favours parallel spins.", "In a ferrimagnet the Curie–Weiss temperature describes only the susceptibility far above the transition, and says little about the transition itself.", "The magnons are from linear spin-wave theory without anisotropy.", "The response is on a k-mesh of 108 points, with 212 empty bands and a smearing of 0.05 eV.", "Moments on 4d and 5d elements, here Mo, often shrink when they're turned far, which this model leaves out. Of the insulators on which we first tested this response against measurement, only one had such spins.", "The response leaves out the U with which the crystal was relaxed.", "The Curie–Weiss temperature is much rougher than an ordering temperature, and can have the wrong sign where couplings compete.", "A coupling's neighbours are the number of such pairs that an atom of its first site has, on average.", "For Cr, Mn, Fe and Ni, r²SCAN's couplings are about 1.1 to 1.7 times too strong (judging by Alaei et al., arXiv:2504.15764). Classical spins order too low, which partly hides that in the temperature.", "The remaining notes are on the crystal's structure and ground state.", "The gap in r²SCAN+U may be too narrow, but a U on Mo or W can also open a gap in a crystal that is really a metal.", "r²SCAN+U can choose the wrong magnetic order, or give one to a crystal that really has none."], "caution": "Some of these results are doubtful; see the notes after them.", "structure": {"cell": {"a": 5.518, "b": 5.595, "c": 9.573, "beta": 125.93}, "sites": [["Ca", "2a", 0, 0.2031, 0], ["La", "2a", 0.4812, 0.286, 0.5042], ["Cr", "2a", 0.7375, 0.2502, 0.2511], ["Mo", "2a", 0.2393, 0.2497, 0.7524], ["O", "2a", 0.0643, 0.0364, 0.2905], ["O", "2a", 0.402, 0.4585, 0.2086], ["O", "2a", 0.4889, 0.0307, 0.7067], ["O", "2a", 0.5761, 0.2661, 1.0029], ["O", "2a", 0.9111, 0.2274, 0.4996], ["O", "2a", 0.9853, 0.4639, 0.7997]], "relaxed_in": "r²SCAN+U (U = 1 eV on Cr and 2.7 eV on Mo)", "starting_structure": "a calculated one from the Materials Project"}, "values": {"curie_temperature_K": 315, "mean_field_temperature_K": 432, "curie_weiss_temperature_K": -356, "model_keeps_the_order": true, "magnon_bandwidth_meV": 131, "spin_wave_stiffness_meV_Å2": 1240, "exchange_stiffness_pJ_per_m": 4.1, "mean_spins_with_what_they_induce_μB": {"Cr": 2.8, "Mo": 1.8}, "chief_couplings": [{"pair": "Cr–Mo", "distance_Å": 3.87, "neighbours": 1, "spins": "opposed", "J_meV": -14.8}, {"pair": "Cr–Mo", "distance_Å": 3.89, "neighbours": 1, "spins": "opposed", "J_meV": -21.3}, {"pair": "Cr–Mo", "distance_Å": 3.93, "neighbours": 2, "spins": "opposed", "J_meV": -21.7}, {"pair": "Cr–Mo", "distance_Å": 3.93, "neighbours": 2, "spins": "opposed", "J_meV": -14.0}, {"pair": "Mo–Mo", "distance_Å": 5.6, "neighbours": 2, "spins": "parallel", "J_meV": -2.0}]}, "ground_state": {"method": "r²SCAN+U", "program": "dft", "energy_above_hull_meV_per_atom": 19, "magnetic_order": "ferrimagnetic"}, "notes_on_the_results": {"notes": ["In this calculation it is an insulator. That is judged on a k-mesh, between whose points so narrow a gap may close.", "All of one atom's couplings add up to: Cr +113, Mo +110 meV. In such a sum each counts as positive where it favours this order. The model fades them out between 7 and 14 Å, and each sum is of the faded ones, though the chief couplings are given whole. In the model, parallel spins lie 107 meV per spin above this order, with the structure held.", "In the model this order is stable against every small turn, so no spiral, canting or other order lies lower.", "With the same couplings, quantum spins that all had one S would have mean-field and Curie–Weiss temperatures (S + 1)/S times as large as these classical ones. But the model's moments differ in size, and if the real spins do too, no such factor holds."]}, "run_times": {"this_property": ["r²SCAN single point (20 atoms, 72 k-points, spin-polarised, light settings): 24 s on 16 vCPUs (AMD EPYC).", "r²SCAN single point with exchange couplings (20 atoms, 108 k-points, spin-polarised): 7.0 min on 16 vCPUs (AMD EPYC).", "UppASD, classical Heisenberg Monte Carlo temperature scan with the model's ground state and spin waves (4 spins and 364 couplings per cell, supercells of some thousands of spins): 21 s on 16 vCPUs (AMD EPYC).", "Together these used 2.1 vCPU-hours."]}}